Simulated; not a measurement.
{"formula": "YBiO2S", "space_group": "P3m1", "property": "spin–orbit splittings at the band edges", "method": {"name": "r²SCAN with spin–orbit coupling", "program": "dft", "known_error": "In our tests on 11 semiconductors with no atom heavier than tellurium, r²SCAN's split-off energies were typically 5% under the measured ones (in Carrier and Wei, arXiv:cond-mat/0403409), while its gaps are usually too narrow, and its spin splittings have had only one test against measurement (Sakano et al., arXiv:1205.3005)."}, "notes": ["The bands, and so the gap, were made self-consistent with spin–orbit coupling, with no atom moved.", "Coordinates of k are in the reciprocal axes of the conventional cell.", "The remaining notes are on the crystal's structure and ground state.", "Without spin–orbit coupling, the gap in r²SCAN of a compound of Pb, Bi or Po can be far wider than the real one, as it is in PbTe and Bi₂Te₃.", "With spin–orbit coupling a gap in r²SCAN is usually too narrow, so it needn't be nearer the real one than the gap without."], "values": {"r²SCAN_gap_without_the_coupling_eV": 2.79, "r²SCAN_gap_with_the_coupling_eV": 2.04, "valence_top_at": "A", "conduction_bottom_at": "near k = (0.19, 0, 0.12)", "valence_spin_splitting_meV": 0, "valence_spin_splitting_coefficient_α_eV_Å": 0.08, "conduction_spin_splitting_meV": 950}, "structure": {"cell": {"a": 3.868, "c": 6.74}, "sites": [["Y", "1a", 0, 0, 0], ["Bi", "1b", "1/3", "2/3", 0.4373], ["O", "1a", 0, 0, 0.3376], ["O", "1b", "1/3", "2/3", 0.0901], ["S", "1c", "2/3", "1/3", 0.733]], "relaxed_in": "r²SCAN", "starting_structure": "a calculated one from the Open Quantum Materials Database"}, "ground_state": {"method": "r²SCAN", "program": "dft", "energy_above_hull_meV_per_atom": 61, "magnetic_order": "none"}, "notes_on_the_results": {"notes": ["Without the coupling, neither edge is a threefold level that lies clear of the other bands, so no split-off energy is given.", "Spins at the valence edge: the band's two branches lie within 1 meV of each other. Near A they part by 2αk, with a linear coefficient α of 0.08 eV Å across [0 0 1] and next to nothing along it. The spins circle round the point at right angles to k, in Rashba's pattern. Their component along any one axis makes up at most 50% of their squared length, with each direction of k weighted by its splitting squared. Rashba's pattern makes up 100% of the spins' squared length, with the same weights.", "Spins at the conduction edge: the band's two branches lie 945 meV apart. The edge is a valley away from the k-points at which time reversal makes them meet, so it has no linear coefficient."]}, "run_times": {"this_property": ["r²SCAN+SOC single point with band energies (5 atoms, 144 k-points, with a search for the band edges over many further k-points): 8 s on 16 vCPUs (AMD EPYC)."]}}